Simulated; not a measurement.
{"formula": "Sb2Se3", "space_group": "Pnma", "property": "point defect", "of": {"defect": "interstitial H"}, "method": {"name": "r²SCAN+rVV10 supercell at one k-point, searched from several starting structures in PBEsol, corrected for its size, and set against HSE06's band edges", "program": "VASP 6.6.1, with our DFT code for the band edges and the permittivity, and pydefect 0.10.1 for the correction", "known_error": "Hydrogen's levels were 0.07 eV from measured ones on average in eight semiconductors; formation energies were 0.5 eV off for Schottky and Frenkel pairs, nearly all in halides, and a like calculation of neutral oxygen vacancies was 0.8 eV off."}, "notes": ["Charges from +1 to −1 were calculated, in a supercell of 60 atoms whose images lie 11.5 Å apart. There, at one mean-value k-point, away from Γ, VASP relaxed twelve defect structures with PBEsol, and then, with r²SCAN+rVV10, the best at each charge that the defect held. A relaxation stops, often at its first step in the second functional, once it is predicted to gain under 4 meV more in the first or 8 meV in the second, and that gain is counted. One that runs out of steps may have up to 50 meV left. The size correction (after Kumagai and Oba) uses a static permittivity of 11.5 to 16.3 by axis.", "H₂ is taken as no richer than at 1000 K and 1 bar, and all else is at 0 K.", "The remaining notes are on the crystal's structure and ground state.", "A crystal with this formula and space group has been made, but this one began from another, predicted structure, and needn't have the same arrangement of atoms.", "Without spin–orbit coupling, a narrow gap in r²SCAN+rVV10 of a compound of Sb, Te, Hg or Tl can be too wide as well as too narrow."], "caution": "Some of these results are doubtful; see the notes after them.", "values": {"host_band_gap_eV": 0.89, "stable_charges": [1, -1], "further_charges_may_be_stable": true, "transition_levels": [{"charges": "+1/-1", "above_valence_band_eV": 0.78, "below_conduction_band_eV": 0.11}], "formation_energy_with_fermi_level_at_valence_band_top_eV": {"+1": 0.43, "-1": 1.98}, "formation_energy_with_fermi_level_in_mid_gap_eV": 0.88, "growth_for_these_energies": {"favours_the_defect": "most", "chemical_potentials_from_elements_at_0_K_eV": {"H": -0.71}, "in_equilibrium_with": ["H₂ gas at 1000 K and 1 bar"]}}, "structure": {"cell": {"a": 12.557, "b": 3.818, "c": 12.446}, "sites": [["Sb", "4c", 0.0339, 0.25, 0.2383], ["Sb", "4c", 0.2453, 0.25, 0.442], ["Se", "4c", 0.1109, 0.25, 0.961], ["Se", "4c", 0.2403, 0.25, 0.2336], ["Se", "4c", 0.485, 0.25, 0.8837]], "relaxed_in": "r²SCAN+rVV10", "starting_structure": "a calculated one from the Alexandria database"}, "ground_state": {"method": "r²SCAN+rVV10", "program": "our DFT code", "energy_above_hull_meV_per_atom": 67, "magnetic_order": "none"}, "notes_on_the_results": {"notes": ["The perfect crystal gains by a distortion that a defect or a carrier set off in another calculation, so it is probably unstable at 0 K, and these numbers are for the undistorted form.", "Aligned by the mean electrostatic potential, HSE06's valence-band top lies 0.15 eV below r²SCAN+rVV10's, and its conduction-band bottom 0.17 eV above r²SCAN+rVV10's, whose gap is 0.56 eV with the supercell's settings. These values leave out spin–orbit coupling, which narrows the ground state's gap by 0.07 eV. Unless it is said below, a deep level stays put while those edges move, so its depth changes by that edge's shift.", "The level (+1/−1) takes more than one electron at once, but there the charge 0 lies 0.10 eV higher by a hydrogen-like estimate, so near that a negative U isn't shown.", "At a charge of +1, it has 1 Se at 1.56 Å. At a charge of −1, it has 2 Sb at 1.91 to 2.01 Å.", "The level (+1/−1) lies so near the conduction-band bottom that the charge −1 may not be stable. Only its likeliest places were calculated, so a lower one may have been missed. Only the nearest neighbours are listed, so longer bonds may be left out.", "The remaining notes are on the crystal's structure and ground state.", "The crystal lies 67 meV per atom above another structure of this formula, a measured one (COD 1537807) in space group Pnma too but with its atoms arranged differently."]}, "run_times": {"this_property": ["Our DFT code, r²SCAN single point (20 atoms, 20 k-points): 20 s on 4 vCPUs (AMD EPYC).", "Our DFT code, r²SCAN single point (20 atoms, 90 k-points): 13 s on 16 vCPUs (AMD EPYC).", "Our DFT code, r²SCAN single point with band energies (20 atoms, 40 k-points, bands at 74 k-points): 32 s on 16 vCPUs (AMD EPYC).", "Our DFT code, r²SCAN single point with band energies, 2 runs (20 atoms, bands at 4 k-points): 17 s (32 k-points) and 30 s (40 k-points) on 4 vCPUs (AMD EPYC).", "Our DFT code, HSE06 single point with band energies (20 atoms, 32 k-points, bands at 1 k-point): 3.0 min on 32 vCPUs (AMD EPYC).", "Our DFT code, r²SCAN DFPT Γ-point phonons, permittivity and Born charges with their ground state (20 atoms, 90 k-points, further k-points of its own for the field's response): 4.6 min on 16 vCPUs (Intel Xeon).", "pydefect, finite-size charge corrections, 17 runs: 2 to 4 s each on 4 vCPUs (Intel Xeon), summing to 38 s.", "Its runs, timed or not, include those on the perfect crystal, and any on an element, but not those behind its hull of competing phases."]}}